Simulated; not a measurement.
{"formula": "LuNbO4", "space_group": "I4_1/a", "property": "Seebeck coefficient against doping and temperature", "of": {"carriers": "holes"}, "method": {"name": "Boltzmann equation at a constant relaxation time, on HSE06's bands with spin–orbit coupling, as our own script fitted them to its levels and r²SCAN's", "program": "The DFT code and BoltzTraP2 26.3.1", "known_error": "In our only tests with gaps over 1 eV in r²SCAN, on three oxides and TiCoSb, whose gaps reach 2.2 eV, it fell short of all 14 measured coefficients, typically by a third."}, "notes": ["BoltzTraP2 interpolated the bands from 231 k-points that symmetry leaves distinct, and misses further points near the edges by about 1 meV.", "Each mass is that of one parabolic band with as many holes and the same conductivity or Seebeck coefficient.", "The values without an axis are for grains of all orientations side by side.", "While one sign of carrier conducts, the coefficient depends on how the relaxation time changes with energy, and not on its length. The second set of values has scattering in proportion to the density of states, which in doped crystals missed measurements by more, nearly always falling short, and sometimes had the wrong sign.", "Doping only moves the Fermi level in the static crystal's bands, which is crude at 10²¹ per cm³. Phonon drag and polarons are left out, and whether the crystal can be so doped or so heated isn't calculated.", "The remaining notes are on the crystal's structure and ground state.", "In a wide-gap oxide of Ti, V, Nb, Ta, Mo or W, the gap in r²SCAN is typically 0 to 15% below the measured edge of absorption, by our tests."], "caution": "Some of these results are doubtful; see the notes after them.", "values": {"net_doping_per_cm3": [1e+18, 1e+19, 1e+20, 1e+21], "seebeck_coefficient_microvolt_per_K": {"300 K": [717, 519, 326, 156], "600 K": [810, 612, 414, 220], "900 K": [848, 650, 452, 254]}, "seebeck_coefficient_with_scattering_by_density_of_states_microvolt_per_K": {"300 K": [624, 427, 237, 101], "600 K": [742, 544, 348, 165], "900 K": [797, 599, 401, 209]}, "seebeck_coefficient_by_axis_microvolt_per_K": {"a": {"300 K": [712, 514, 320, 151], "600 K": [803, 605, 407, 214], "900 K": [842, 644, 446, 249]}, "c": {"300 K": [737, 539, 346, 172], "600 K": [830, 632, 434, 239], "900 K": [864, 666, 467, 269]}}, "conductivity_over_relaxation_time_1e18_per_ohm_m_s": {"300 K": [0.011, 0.11, 1.1, 10], "600 K": [0.0095, 0.095, 0.95, 9.2], "900 K": [0.0079, 0.079, 0.79, 7.6]}, "conductivity_over_relaxation_time_by_axis_1e18_per_ohm_m_s": {"a": {"300 K": [0.013, 0.13, 1.3, 12], "600 K": [0.011, 0.11, 1.1, 10], "900 K": [0.0086, 0.086, 0.86, 8.2]}, "c": {"300 K": [0.0068, 0.068, 0.68, 7.2], "600 K": [0.0071, 0.071, 0.71, 7.1], "900 K": [0.0064, 0.064, 0.64, 6.3]}}, "fermi_level_below_the_valence_band_top_eV": {"300 K": [-0.14, -0.08, -0.02, 0.06], "600 K": [-0.35, -0.23, -0.11, 0.02], "900 K": [-0.59, -0.41, -0.23, -0.04]}, "conductivity_mass_in_electron_masses": {"300 K": [2.6, 2.6, 2.6, 2.7], "600 K": [3.0, 3.0, 3.0, 3.1], "900 K": [3.6, 3.6, 3.6, 3.7]}, "seebeck_mass_in_electron_masses": {"300 K": [5.6, 5.7, 5.8, 6.5], "600 K": [5.8, 5.8, 5.8, 5.7], "900 K": [5.2, 5.2, 5.2, 5.1]}, "highest_power_factor_over_relaxation_time_1e10_W_per_m_K2_s": {"300 K": 25, "600 K": 45, "900 K": 49}, "doping_at_that_power_factor_per_cm3": {"300 K": 1e+21, "600 K": 1e+21, "900 K": 1e+21}, "seebeck_coefficient_at_that_power_factor_microvolt_per_K": {"300 K": 156, "600 K": 220, "900 K": 254}, "gap_of_these_bands_eV": 5.35}, "structure": {"origin_choice": 2, "cell": {"a": 5.134, "c": 10.816}, "sites": [["Lu", "4a", 0, 0.25, 0.125], ["Nb", "4b", 0, 0.25, 0.625], ["O", "16f", 0.1828, 0.0024, 0.2845]], "relaxed_in": "r²SCAN", "starting_structure": "a guess, made by putting other elements into another crystal's structure, and relaxing or resizing it with learned potentials"}, "ground_state": {"method": "r²SCAN", "program": "dft", "energy_above_hull_meV_per_atom": 0, "magnetic_order": "none"}, "notes_on_the_results": {"notes": ["The bands are r²SCAN's, corrected by a fit to HSE06's own levels at 50 k-points. Near the edges the fit misses a point that is left out of it by about 13 meV, on average.", "The bands have a gap of 5.35 eV, against a gap of 4.19 eV in r²SCAN with spin–orbit coupling.", "Within 0.3 eV of their top, the valence bands have maxima at the zone-boundary point k = (0, 0, 1) (one valley, shared by 2 bands) and at a point near k = (0, 0, 0.31) (2 valleys, 0.24 eV lower). Here k is in the reciprocal axes of the conventional cell. Valleys with a barrier of under 15 meV between them count as one.", "The highest power factor is sought among the dopings of 10¹⁷ to 10²¹ per cm³ that give the coefficient the carriers' own sign, and leave the Fermi level within 0.5 eV of the gap. At 300, 600 and 900 K it is still rising at one of those limits."]}, "run_times": {"this_property": ["r²SCAN+SOC single point with band energies, 6 runs (12 atoms, 75 k-points): from 9 s (bands at 8 k-points) to 25 s (bands at 87 k-points) on 16 vCPUs (AMD EPYC), summing to 91 s.", "r²SCAN+SOC single point with band energies (12 atoms, 75 k-points, bands at 3 k-points): 18 s on 4 vCPUs (AMD EPYC).", "Gaussian-process model of a hybrid's correction to the bands, 4 runs: 2 to 3 s each on 4 vCPUs (AMD EPYC), summing to 9 s.", "HSE06+SOC single point with band energies, 3 runs (12 atoms, 32 k-points, light settings): from 45 s (bands at 12 k-points) to 63 s (bands at 18 k-points) on 16 vCPUs (AMD EPYC), summing to 2.7 min.", "BoltzTraP2, band interpolation and Boltzmann transport (12 atoms, 10 bands, 231 irreducible k-points): 6 s on 4 vCPUs (AMD EPYC).", "BoltzTraP2, band interpolation and search for valleys (12 atoms, 10 bands, 231 irreducible k-points): 3 s on 4 vCPUs (AMD EPYC).", "Together these used 70 vCPU-minutes."]}}